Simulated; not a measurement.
{"formula": "GaAl3P4", "space_group": "P-43m", "property": "surface energy and band edges", "of": {"face": "(2 1 0)", "termination": "half a plane of GaAl, with 2 P at 0.61 Å beneath it as cut"}, "method": {"name": "r²SCAN on a slab, with HSE06 for the band edges that are marked so", "program": "dft", "known_error": "In our tests on ten faces, ionisation energies were on average 0.4 eV off in HSE06 and 0.8 in r²SCAN, and up to 1.1 and 1.7 too low (MgO), and seven faces' affinities 0.3 and 0.4 eV off on average, and up to 0.9 and 1.2; the surface energy is untested."}, "notes": ["The band edges are the crystal's own, and leave out the face's states in the gap.", "The cut leaves half of one plane on each side, and a face that ends in a whole plane can have very different values.", "The cut breaks 9.0 Al–P (2.37 Å) and 3.0 Ga–P (2.37 Å) bonds per nm², for the two new faces together.", "The slab is bare and stoichiometric. A learned potential (PET-OMat) chose its cut and starting positions, from which r²SCAN relaxed it, with its middle held. A reconstruction may have been missed.", "The remaining notes are on the crystal's structure and ground state.", "The gap in r²SCAN is typically 20 to 30% too narrow, by our tests."], "caution": "Some of these results are doubtful; see the notes after them.", "structure": {"cell": {"a": 5.474}, "sites": [["Ga", "1a", 0, 0, 0], ["Al", "3c", 0, 0.5, 0.5], ["P", "4e", 0.2502, 0.2502, 0.2502]], "relaxed_in": "r²SCAN", "starting_structure": "an ordered model of a disordered alloy, made by putting other elements into a structure from the Materials Project or the Crystallography Open Database and relaxing it with the learned potential PET-OMat", "slab": {"atoms": 128, "thickness_A": 19.6, "surface_cell": {"a": 10.95, "b": 12.24, "gamma": 90.0}}}, "values": {"surface_energy_J_per_m2": 1.43, "ionisation_energy_eV": 5.71, "electron_affinity_eV": 3.77, "ionisation_energy_hse06_eV": 5.94, "electron_affinity_hse06_eV": 3.64, "gap_at_face_eV": 1.42, "filled_surface_states_above_valence_top_eV": 0.23, "empty_surface_states_below_conduction_bottom_eV": 0.29, "tensile_surface_stress_averaged_over_directions_N_per_m": 1.6, "outer_atoms_move_out_from_slab_middle_A": {"Ga": -0.69, "Al": -0.77}}, "ground_state": {"method": "r²SCAN", "program": "dft", "energy_above_hull_meV_per_atom": 3, "magnetic_order": "none"}, "notes_on_the_results": {"notes": ["Relaxing forms new P–P bonds of 2.31 Å.", "It moves Ga atoms by up to 1.9 Å, so the values are of a face that has rearranged, and may no longer end as it was cut.", "Another cut of this face, which the learned potential puts about as low or lower, wasn't calculated to the end or failed a check."]}, "run_times": {"this_property": ["The learned potential PET-OMat, first guess at the structure, which DFT may not use (8 atoms): 8 s on 4 vCPUs (Intel Xeon).", "The learned potential PET-OMat, screening and relaxations of candidate slabs, 3 runs (at most 128 atoms): from 39 s (1 face) to 2.6 min (9 faces) on 16 vCPUs (Intel Xeon), summing to 4.3 min.", "r²SCAN single point, 8 runs (cell with vacuum): from 16 s (40 atoms, 12 k-points) to 2.0 min (64 atoms, 50 k-points) on 16 vCPUs (AMD EPYC), summing to 4.9 min.", "r²SCAN single point, 12 runs: from 5 s (8 atoms, 80 k-points) to 37 s (8 atoms, 1,350 k-points) on 4 vCPUs (AMD EPYC), summing to 3.5 min.", "r²SCAN relaxation in a fixed cell, 6 runs (cell with vacuum): from 7 s (24 atoms, 9 k-points, 4 steps) to 1.9 min (128 atoms, 4 k-points, 9 steps) on 16 vCPUs, summing to 3.6 min.", "r²SCAN single point with band energies, 3 runs (cell with vacuum): from 17 s (32 atoms, 16 k-points, bands at 24 k-points) to 1.9 min (128 atoms, 4 k-points, bands at 12 k-points) on 16 vCPUs (AMD EPYC), summing to 2.8 min.", "r²SCAN single point with band energies (8 atoms, 54 k-points, bands at 1 k-point): 5 s on 4 vCPUs (AMD EPYC).", "HSE06 single point with band energies (8 atoms, 54 k-points, bands at 1 k-point): 12 s on 16 vCPUs (Intel Xeon).", "HSE06 single point, 3 runs (cell with vacuum): from 90 s (24 atoms, 6 k-points) to 9.6 min (80 atoms, 2 k-points) on 16 vCPUs (AMD EPYC), summing to 13 min.", "Together these used 7.9 vCPU-hours.", "These runs were for 4 cuts of its faces together."]}}